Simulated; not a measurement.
{"material": "amorphous Ta₅₀Hf₃₅Nb₁₅ oxide", "family": "amorphous high-κ oxides", "design": {"base": "Ta", "second": "Nb", "second_percent": 15, "third": "Hf", "third_percent": 35, "fourth": null, "fourth_percent": 0, "nitrogen": 0}, "nominal_atomic_percent": {"Hf": 10.53, "Nb": 4.51, "O": 69.92, "Ta": 15.04}, "method": "The learned potential PET-MAD-S 1.6 cooled 6 melts of about 102 atoms (starting temperature 4300 to 4500 K) at 94 to 99 K/ps, with its pressure corrected to DFT's, to 45% of their starting temperature, and then to 300 K in a few ps. r²SCAN+rVV10 then relaxed each glass's atoms and volume at 0 K. Springs kept the hot anions from pairing. So fast a quench leaves more disorder than a real glass has, and the composition may really crystallise or unmix. VASP then calculated the cells in r²SCAN+rVV10 at one k-point, without spin. A cell counts as relaxed if no force is over 0.15 eV/Å. A learned potential proposes how the ions follow a strain or a field, and directions in which it slides are pinned. That can leave one cell's modulus a fifth too high. The moduli are Voigt's averages, an upper bound. Neighbours are counted within 1.32 times the cation's usual distance to its three nearest anions, and their means are over the cations. The mean bond length averages each kind of bond's median. The formation energy is from the elements' crystals and molecules, whose runs had their own cutoff and k-meshes, with no correction. The electrons' responses are plain r²SCAN's. The spectrum is of independent electrons on a finer mesh, with the empty bands raised by HSE06's shift. Tauc's line is fitted where α is 30,000 to 200,000 per cm, and no gap is given where it ends well below the cells' lowest transitions. The index is at 633 nm, from ε∞ in a finite field, with that spectrum's dispersion.", "check_against_measurements": {"summary": "Against measurements on dense films and bulk glasses of oxides and oxynitrides, this method's mean error, and its root-mean-square error in a change, were: density 1% low and 5% (45 cases); Young's modulus 18% low and 21% (29 cases); index 1% high and 3% (34 cases); dielectric constant κ 3% low and 37% (76 cases); Tauc gap 13% low and 23% (31 cases, and 1 with no value). Over amorphous materials of all sorts, they were 1% high and 2% for 50 bond lengths, and 1% high and 13% for 53 coordination numbers. No formation energy or thermal conductivity was compared.", "properties": {"density": {"bar": "met", "least_change_taken_as_resolved": "12%"}, "Young's modulus": {"bar": "missed, with an error in a change of 21% (23% among films), against a bar of 11% and 64% for predicting no change", "least_change_taken_as_resolved": "26%"}, "refractive index": {"bar": "missed, with an error in a change of 4.1% among films, against a bar of 3.5% and 19% for predicting no change", "least_change_taken_as_resolved": "7%"}, "dielectric constant κ": {"bar": "missed, with an error in a change of 37% (45% among films), against a bar of 15% and 90% for predicting no change", "least_change_taken_as_resolved": "57%"}, "Tauc gap": {"bar": "missed, with an error in a change of 23%, against a bar of 9% and 39% for predicting no change", "least_change_taken_as_resolved": "26%"}, "mean bond length": {"bar": "missed, with an error in a change of 2.7% among films, against a bar of 2% and 22% for predicting no change", "least_change_taken_as_resolved": "4%"}, "mean coordination number": {"bar": "missed, with an error in a change of 13% (15% among films), against a bar of 10% and 69% for predicting no change", "least_change_taken_as_resolved": "17%"}}}, "density_g_per_cm3": {"mean": 7.805, "standard_error": 0.059, "cells": 6}, "youngs_modulus_gpa": {"mean": 119.115, "standard_error": 3.666, "cells": 6}, "refractive_index": {"mean": 2.135, "standard_error": 0.008, "cells": 4}, "static_dielectric_constant": {"mean": 18.239, "standard_error": 0.604, "cells": 4}, "tauc_gap_ev": {"mean": 4.394, "standard_error": 0.046, "cells": 4}, "mean_coordination": {"mean": 6.033, "standard_error": 0.041, "cells": 6}, "mean_bond_length_angstrom": {"mean": 2.025, "standard_error": 0.005, "cells": 6}, "formation_energy_ev_per_atom": {"mean": -3.223, "standard_error": 0.005, "cells": 6}, "reuss_lower_bound_on_youngs_modulus_gpa": 107.872, "neighbours": {"Hf": {"O": {"number": 6.469, "median_distance_angstrom": 2.11}}, "Nb": {"O": {"number": 5.857, "median_distance_angstrom": 1.976}}, "O": {"Hf": {"number": 0.967, "median_distance_angstrom": 2.11}, "Nb": {"number": 0.383, "median_distance_angstrom": 1.976}, "Ta": {"number": 1.243, "median_distance_angstrom": 1.973}}, "Ta": {"O": {"number": 5.783, "median_distance_angstrom": 1.973}}}, "spectrum": {"note": "Near and below the gap it includes the defect states that so fast a quench leaves.", "photon_energy_ev": [3.4, 3.9, 4.4, 4.9, 5.4, 5.9, 6.4, 6.9, 7.4], "epsilon_2": [0.0, 0.0, 0.022, 0.436, 1.406, 2.942, 4.398, 5.156, 5.359]}, "notes_on_the_results": {"remarks": ["HSE06's highest filled and lowest empty levels at Γ, which may be a defect's, lie 4.50, 4.24, 4.66, 4.25 eV apart in the cells. It puts the six levels on each side of the gap 1.08 eV further apart, on average, than r²SCAN does.", "Tauc's line is fitted to the cells' mean r²SCAN spectrum of independent electrons, raised by that much, where α is 30,000 to 200,000 cm⁻¹. α first reaches 10,000 cm⁻¹ at 4.65 eV and 100,000 cm⁻¹ at 5.25 eV.", "The cells' own indices are 2.130, 2.117, 2.156, 2.135, and those cells' mean density is 7.799 g/cm³."]}, "run_times": ["melt and quench on the learned potential PET-MAD-S 1.6 (with VASP's single points, to correct its pressure), 6 runs (100 to 103 atoms): 8,158 to 10,498 s each on 4 vCPUs (AMD EPYC).", "r²SCAN+rVV10 relaxation in VASP, 6 runs (100 to 103 atoms): 581 to 3,991 s each on 16 vCPUs (AMD EPYC, Intel Xeon).", "r²SCAN response to a field in VASP, 4 runs (100 to 103 atoms): 1,042 to 2,178 s each on 16 vCPUs (AMD EPYC, Intel Xeon).", "r²SCAN+rVV10 force constants in VASP, 4 runs (100 to 103 atoms): 520 to 945 s each on 16 vCPUs (AMD EPYC, Intel Xeon).", "r²SCAN+rVV10 elastic constants in VASP, 6 runs (100 to 103 atoms): 823 to 2,388 s each on 16 vCPUs (AMD EPYC).", "HSE06 levels in VASP, 4 runs (100 to 103 atoms): 221 to 449 s each on 16 vCPUs (AMD EPYC).", "r²SCAN optical spectrum in VASP, 4 runs (100 to 103 atoms): 493 to 650 s each on 16 vCPUs (AMD EPYC, Intel Xeon)."]}